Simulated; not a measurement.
{"formula": "LaBi2TaO7", "space_group": "Imma", "property": "Bader charges", "method": {"name": "r²SCAN, with Bader's analysis of the density", "program": "our DFT code", "known_error": "In our tests on over 100 crystals, our DFT code's and VASP's mean charges of an element differed by 0.01 e in the median, and by about 0.3 e at most, in perchlorates, where our DFT code's match a calculation with all the electrons."}, "notes": ["A Bader charge is not an oxidation state: in a salt it's usually smaller, and in an alloy it also counts how the atoms share the space.", "Our own script averages the atoms' charges, and gives any maximum of the density on a bond between two like atoms of a non-metal or metalloid to those atoms.", "The values leave out spin–orbit coupling.", "The remaining notes are on the crystal's structure and ground state.", "With spin–orbit coupling a gap in r²SCAN is usually too narrow, so it needn't be nearer the real one than the gap without."], "values": {"mean_charges_e": {"La": 2.18, "Bi": 1.98, "Ta": 3.04, "O": -1.31}, "mean_basin_volumes_Å3": {"La": 18.7, "Bi": 18.2, "Ta": 9.0, "O": 14.4}}, "structure": {"cell": {"a": 7.674, "b": 7.787, "c": 11.022}, "sites": [["La", "4c", 0.25, 0.25, 0.25], ["Bi", "4a", 0, 0, 0], ["Bi", "4d", 0.25, 0.25, 0.75], ["Ta", "4b", 0, 0, 0.5], ["O", "4e", 0, 0.25, 0.1284], ["O", "4e", 0, 0.25, 0.4725], ["O", "4e", 0, 0.25, 0.869], ["O", "16j", 0.1905, 0.0115, 0.6233]], "relaxed_in": "r²SCAN", "starting_structure": "a calculated one from the Materials Project"}, "ground_state": {"method": "r²SCAN", "program": "our DFT code", "energy_above_hull_meV_per_atom": 80, "magnetic_order": "none"}, "notes_on_the_results": {"notes": ["The remaining notes are on the crystal's structure and ground state.", "Without spin–orbit coupling, a wide gap in r²SCAN of an oxide of Bi is typically within about 10% of the measured edge of absorption."]}, "run_times": {"this_property": ["Our DFT code, r²SCAN single point with Bader charges (22 atoms, 5×5×5 k-mesh): 34 s on 4 vCPUs (AMD EPYC)."]}}